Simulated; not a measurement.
{"formula": "KUSiO5(OH)", "space_group": "P2_1", "property": "effective masses", "method": {"name": "r²SCAN without spin–orbit coupling or phonons, as the bare bands' conductivity masses, averaged over each edge's carriers at 300 K", "program": "The DFT code and BoltzTraP2 26.3.1"}, "notes": ["A carrier's mass is the harmonic mean over directions.", "The distance to the next band is the least at one k-point, among the states within 0.1 eV of the edge.", "A density-of-states mass gives the effective density of states at 300 K, and can lie under the conductivity mass where a band isn't parabolic.", "Values are capped at 50 mₑ. A heavier mass is only rough, and the interpolation's noise can make it far too light.", "In reality an actinide's 5f bands are much changed by spin–orbit coupling and by correlation, which are left out, so the figures for any edge that is made of them are only a rough guide.", "Coordinates of k are in the reciprocal axes of the conventional cell.", "The remaining notes are on the crystal's structure and ground state.", "Where empty 5f levels set the gap, that in r²SCAN can be far narrower than a hybrid functional's, and we haven't tested it against measurement.", "With spin–orbit coupling a gap in r²SCAN is usually too narrow, so it needn't be nearer the real one than the gap without."], "caution": "Some of these results are doubtful; see the notes after them.", "structure": {"cell": {"a": 6.609, "b": 7.063, "c": 6.604, "beta": 104.58}, "sites": [["K", "2a", 0.2231, 0, 0.0626], ["U", "2a", 0.1409, 0.6579, 0.5285], ["H", "2a", 0.382, 0.6206, 0.1303], ["Si", "2a", 0.3557, 0.1608, 0.5769], ["O", "2a", 0.1076, 0.6588, 0.2457], ["O", "2a", 0.1578, 0.6611, 0.8074], ["O", "2a", 0.1918, 0.9833, 0.5296], ["O", "2a", 0.1892, 0.3345, 0.5325], ["O", "2a", 0.4767, 0.1687, 0.8278], ["O", "2a", 0.4868, 0.6564, 0.5726]], "relaxed_in": "r²SCAN", "starting_structure": "a calculated one from the Alexandria database"}, "values": {"electron_mass_mₑ": 37, "electron_masses_by_direction_mₑ": {"along b": 13, "at 2° from a": "over 50", "at 2° from the normal to the ab plane": "over 50"}, "electron_density_of_states_mass_mₑ": 26, "effective_density_of_conduction_states_at_300_K_per_cm3": 3.3e+21, "conduction_bottom_at": "Γ", "distance_to_the_next_conduction_band_eV": 0.0, "hole_mass_mₑ": 2.5, "hole_masses_by_direction_mₑ": {"along b": 2.0, "at 5° from the normal to the ab plane": 2.2, "at 5° from a": 3.8}, "hole_density_of_states_mass_mₑ": 5.3, "effective_density_of_valence_states_at_300_K_per_cm3": 3.1e+20, "valence_top_at": "zone-boundary point k = (0.5, 0, 0)", "distance_to_the_next_valence_band_eV": 0.0}, "ground_state": {"method": "r²SCAN", "program": "dft", "energy_above_hull_meV_per_atom": 0, "magnetic_order": "none"}, "notes_on_the_results": {"notes": ["The conduction band comes within 0.02 eV of its bottom at the zone-boundary point k = (0.5, 0, 0) too.", "Electrons, whose edge lies at Γ: 12.6 mₑ along b, 1300 at 2° from a and 5400 at 2° from the normal to the ab plane, with a harmonic mean of 37.3. Their band comes within 0.02 eV of that edge at the zone-boundary point k = (0.5, 0, 0), where the gap counts as direct. Their density-of-states mass, with all bands and valleys, is 25.9 mₑ. At the edge's own wavevector, the next band lies 0.10 eV higher. Among the states within 0.1 eV of the edge, that vertical distance falls to zero.", "HSE06 puts the conduction bottom at zone-boundary point k = (0.5, 0, −0.5), so the electrons' masses may differ from these.", "HSE06 puts the valence top at zone-boundary point k = (0.5, 0, −0.5), so the holes' masses may differ from these."], "on_the_method": {"known_error": "We have no test on bands as narrow as its electrons', whose masses depend strongly on the functional, and whose real carriers often hop as small polarons."}}, "run_times": {"this_property": ["r²SCAN single point with band energies, 6 runs (20 atoms, 36 k-points): from 16 s (bands at 79 k-points) to 54 s (bands at 255 k-points) on 16 vCPUs, summing to 3.1 min.", "BoltzTraP2, band interpolation and Boltzmann transport (20 atoms, 10 bands, 644 irreducible k-points): 28 s on 4 vCPUs (AMD EPYC).", "Together these used 52 vCPU-minutes."]}}